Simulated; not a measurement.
{"material": "amorphous SiO₂/largely crystalline HfO₂ with an oxide layer of Ga", "family": "dipole layers between amorphous silica and largely crystalline hafnia", "design": {"dopant": "Ga", "codopant": null, "share": 50}, "added_cations_1e14_per_cm2": {"Ga": 7.26}, "method": "Learned potentials made this structure. NEP89 quenched the two films, and PET-MAD relaxed them, and then, with every mass set to 25 u, melted the middle of the stack at 5000 K, held it at 3200 K for 4.5 ps, cooled it to 1400 K in 9 ps and then to 100 K, and relaxed it. r²SCAN at 500 eV (PAW, Γ point, dipole correction) then relaxed it for up to 12 steps, towards 0.12 eV/Å. Atoms tagged 0 stayed where the potentials put them, and those tagged 2 moved as one body. The undoped stacks' and crystalline oxides' values were calculated beforehand in the DFT code, with the same PAW files. A threshold shift is the vacuum step of a blank, which is the same stack with a layer of HfO₂, less this stack's.", "check_against_measurements": "This method missed its check: for six elements, differences between mean shifts were 0.32 V off, where 0.25 was allowed and predicting no change gives 0.44. That supports a large change's direction, and not its size. The other quantities are unchecked. No measured shift was compared for Ga.", "limits": "There is no silicon channel, gate metal or fixed charge, and the layer was put at the interface by hand. The potentials have no explicit long-range electrostatics. PET-MAD's energies favour large dipoles more than r²SCAN's do, so it probably exaggerates differences between layers. The slab's free faces can set its gap. The melt's height is fixed by an assumed volume for each oxide, which the added thickness mostly repeats.", "note": "This is one small glass. Its step scatters from glass to glass by 0.6 to 1.2 V, depending on the layer, so only the mean of many is a prediction. A state's shares are as the DFT code divides it among the atoms, and another division would give other shares.", "zero_of_the_shifts": "The blank only adds HfO₂ to HfO₂, which should shift nothing, yet its vacuum step lies 0.26 ± 0.05 V from that of the stack with no layer, for an unknown cause. So the zero of these shifts is unsure by about that much, and those from the blank were mostly more negative than the measured ones.", "threshold_shift_of_all_cells_V": {"mean": 0.137, "standard_error": 0.067, "cells": 128, "mean_from_the_stack_with_no_layer": 0.402}, "r2SCAN": {"vacuum_step_hafnia_less_silica_eV": -2.542, "slab_gap_eV": 3.365, "highest_filled_state_shares": {"O": 0.95, "Si": 0.03, "Hf": 0.01, "Ga": 0.02}, "lowest_empty_state_shares": {"O": 0.4, "Si": 0.0, "Hf": 0.54, "Ga": 0.06}, "threshold_shift_V": 1.114, "largest_force_left_eV_per_angstrom": 0.117, "dopants": {"Ga": {"effective_coordination_number": 4.26, "oxygen_bond_angstrom": 1.875, "share_of_its_oxygens_on_Si": 0.35, "share_of_its_oxygens_on_Hf": 0.74}}, "Si_O_Si_bridges": 40, "oxygens_on_one_Si": 16, "O_O_bonds": 0}, "structure_from_the_learned_potentials": {"cell_angstrom": [10.5, 10.5, 29.0], "elements": "O Si Si Si O O O Si O O O Si Si O Si O Si Si Si O Si O O Si O O O Si Si O O O O O Si O O Si O O Si O O O O Si O O Si O O O O Si O Si O O O Si Si O O Si O O O O O O O O O O O O O O O Hf O O O Hf O O O Hf O O Hf O Hf O O O O Hf O O O Hf O O Hf O O Hf Hf Hf O O O Hf O Hf O O O O O Hf Hf Hf Hf O O O Hf Hf O O Hf O O O Hf Hf Hf O Hf O O O Ga O O O O O Ga Ga O Ga Ga O Ga O O O Ga O O Ga", "tags": "00111100000110111001000110100110001110100111110011010100111110001101111012212111111212121221211121122221122121122121221212122111122212221121222111111111111111111111", "positions_angstrom": [[3.377, 3.662, 6.133], [4.443, 4.417, 7.117], [7.259, 6.706, 9.257], [8.964, 9.267, 13.104], [7.988, 4.117, 11.761], [3.666, 6.085, 10.352], [4.053, 10.207, 8.582], [3.452, 9.07, 7.579], [10.32, 10.194, 5.947], [0.429, 7.787, 7.23], [9.6, 4.135, 7.445], [6.582, 1.513, 14.343], [4.63, 10.202, 10.118], [0.727, 4.237, 5.49], [5.216, 6.418, 13.957], [6.526, 1.58, 12.711], [2.686, 9.36, 12.875], [1.226, 7.245, 8.579], [0.24, 4.218, 8.563], [4.49, 6.938, 12.641], [5.361, 7.169, 7.062], [0.87, 9.965, 8.402], [9.397, 2.346, 5.456], [9.638, 8.53, 10.334], [0.708, 1.412, 10.216], [4.699, 8.564, 6.675], [8.308, 1.741, 10.789], [9.644, 3.925, 5.858], [10.428, 0.563, 9.077], [5.138, 2.033, 14.886], [9.377, 10.064, 9.824], [4.219, 6.012, 6.995], [7.773, 5.666, 8.089], [6.551, 6.678, 6.07], [3.012, 5.375, 16.071], [2.685, 3.652, 10.768], [9.993, 3.787, 9.975], [0.819, 9.331, 6.902], [6.669, 10.366, 14.779], [2.749, 7.837, 8.417], [1.814, 3.294, 6.336], [8.431, 7.727, 9.621], [9.613, 5.061, 14.813], [4.726, 8.633, 10.574], [6.81, 6.127, 10.696], [3.854, 7.44, 11.239], [6.019, 4.172, 6.725], [0.948, 5.666, 8.675], [7.18, 0.745, 11.481], [6.125, 0.324, 10.324], [9.992, 1.498, 7.824], [9.757, 8.451, 11.952], [1.41, 1.772, 5.926], [3.955, 4.472, 10.216], [2.364, 9.515, 6.451], [7.235, 5.285, 6.58], [2.515, 8.215, 11.723], [3.583, 0.675, 10.834], [0.52, 7.848, 9.883], [9.124, 3.094, 11.193], [6.58, 4.914, 11.741], [4.112, 3.984, 8.642], [5.928, 7.349, 8.59], [10.37, 1.303, 6.242], [5.296, 4.123, 11.109], [10.0, 2.779, 12.569], [1.483, 3.366, 7.934], [7.742, 9.889, 12.204], [8.65, 8.126, 14.275], [6.318, 5.392, 13.306], [8.313, 6.764, 16.757], [8.346, 4.826, 5.463], [10.288, 4.519, 18.021], [3.342, 5.299, 21.726], [10.341, 0.048, 21.723], [1.739, 3.786, 19.27], [6.841, 7.827, 21.536], [1.616, 6.6, 19.889], [2.9, 3.75, 16.099], [4.985, 10.349, 18.043], [5.213, 6.651, 19.832], [3.268, 1.097, 18.098], [5.033, 3.681, 18.947], [10.342, 3.825, 23.112], [1.768, 9.076, 19.914], [8.59, 2.532, 23.483], [8.588, 1.519, 19.9], [1.591, 1.162, 22.006], [8.095, 3.925, 18.909], [5.09, 7.784, 23.492], [3.342, 3.824, 23.109], [7.816, 2.395, 14.878], [5.093, 1.161, 22.006], [5.049, 9.172, 19.694], [0.203, 6.983, 17.757], [5.821, 7.787, 14.707], [3.34, 2.573, 21.523], [10.233, 6.729, 15.639], [5.023, 1.316, 19.941], [1.595, 4.972, 23.543], [3.341, 0.046, 21.72], [8.591, 6.417, 22.023], [1.591, 2.531, 23.477], [6.311, 8.698, 17.583], [2.29, 9.034, 16.092], [8.592, 10.228, 23.54], [10.342, 5.301, 21.73], [6.769, 8.014, 19.468], [10.34, 9.081, 23.119], [3.188, 2.003, 15.159], [0.1, 2.12, 15.019], [5.091, 2.53, 23.478], [10.334, 2.577, 21.525], [10.275, 0.289, 15.92], [5.092, 4.971, 23.542], [10.479, 8.235, 19.329], [10.332, 7.828, 21.537], [8.589, 7.785, 23.498], [0.612, 9.708, 17.764], [6.84, 2.575, 21.523], [1.448, 10.35, 12.713], [8.591, 1.165, 22.009], [6.659, 2.619, 19.406], [5.094, 6.413, 22.02], [6.843, 3.824, 23.111], [8.583, 9.925, 16.656], [6.711, 1.031, 18.05], [3.319, 8.78, 17.835], [7.456, 8.461, 15.898], [3.342, 9.08, 23.115], [6.843, 5.3, 21.728], [1.593, 10.227, 23.537], [10.244, 2.782, 19.223], [5.09, 10.227, 23.538], [1.589, 7.785, 23.49], [8.593, 4.973, 23.544], [3.442, 7.642, 19.447], [3.424, 2.689, 19.424], [6.842, 9.079, 23.118], [1.371, 1.436, 19.883], [1.592, 6.414, 22.02], [6.842, 0.047, 21.723], [3.339, 7.825, 21.535], [1.849, 0.449, 15.733], [2.359, 1.909, 10.736], [1.673, 6.163, 15.572], [2.388, 2.229, 13.434], [4.293, 5.759, 15.123], [4.176, 10.065, 12.975], [8.613, 9.222, 19.324], [5.001, 9.53, 14.462], [1.858, 0.042, 18.808], [3.059, 5.916, 17.667], [0.682, 1.415, 13.309], [8.742, 5.546, 18.235], [9.89, 1.518, 17.703], [8.467, 0.331, 18.347], [4.264, 10.168, 16.038], [0.384, 8.682, 15.486], [2.866, 8.52, 14.312], [1.377, 5.433, 18.426], [8.519, 6.687, 19.715], [9.647, 0.027, 13.899], [9.32, 3.337, 14.413]]}, "structure_after_r2SCAN": {"cell_angstrom": [10.5, 10.5, 29.0], "elements": "O Si Si Si O O O Si O O O Si Si O Si O Si Si Si O Si O O Si O O O Si Si O O O O O Si O O Si O O Si O O O O Si O O Si O O O O Si O Si O O O Si Si O O Si O O O O O O O O O O O O O O O Hf O O O Hf O O O Hf O O Hf O Hf O O O O Hf O O O Hf O O Hf O O Hf Hf Hf O O O Hf O Hf O O O O O Hf Hf Hf Hf O O O Hf Hf O O Hf O O O Hf Hf Hf O Hf O O O Ga O O O O O Ga Ga O Ga Ga O Ga O O O Ga O O Ga", "tags": "00111100000110111001000110100110001110100111110011010100111110001101111012212111111212121221211121122221122121122121221212122111122212221121222111111111111111111111", "positions_angstrom": [[3.377, 3.662, 6.133], [4.443, 4.417, 7.117], [7.256, 6.711, 9.231], [8.699, 9.157, 12.931], [7.848, 4.1, 11.666], [3.624, 6.151, 10.207], [4.053, 10.207, 8.582], [3.452, 9.07, 7.579], [10.32, 10.194, 5.947], [0.429, 7.787, 7.23], [9.6, 4.135, 7.445], [6.383, 1.409, 14.181], [4.555, 10.282, 10.101], [0.727, 4.237, 5.49], [4.986, 6.336, 13.825], [6.47, 1.554, 12.563], [2.39, 9.327, 12.765], [1.226, 7.245, 8.579], [0.24, 4.218, 8.563], [4.33, 6.907, 12.507], [5.361, 7.169, 7.062], [0.87, 9.965, 8.402], [9.397, 2.346, 5.456], [9.608, 8.513, 10.261], [0.666, 1.414, 10.254], [4.699, 8.564, 6.675], [8.212, 1.748, 10.608], [9.644, 3.925, 5.858], [10.428, 0.563, 9.077], [4.913, 1.949, 14.614], [9.371, 10.063, 9.818], [4.219, 6.012, 6.995], [7.773, 5.666, 8.089], [6.551, 6.678, 6.07], [2.678, 5.113, 15.711], [2.597, 3.741, 10.728], [9.94, 3.817, 9.954], [0.819, 9.331, 6.902], [6.401, 10.257, 14.572], [2.749, 7.837, 8.417], [1.814, 3.294, 6.336], [8.429, 7.746, 9.495], [9.246, 4.93, 14.658], [4.738, 8.733, 10.643], [6.804, 6.196, 10.697], [3.798, 7.492, 11.101], [6.019, 4.172, 6.725], [0.948, 5.666, 8.675], [7.106, 0.75, 11.307], [6.038, 0.427, 10.162], [9.992, 1.498, 7.824], [9.586, 8.333, 11.874], [1.41, 1.772, 5.926], [3.866, 4.52, 10.163], [2.364, 9.515, 6.451], [7.235, 5.285, 6.58], [2.456, 8.29, 11.53], [3.507, 0.727, 10.823], [0.506, 7.84, 9.878], [8.98, 3.106, 11.061], [6.488, 4.959, 11.682], [4.112, 3.984, 8.642], [5.928, 7.349, 8.59], [10.37, 1.303, 6.242], [5.195, 4.197, 11.079], [9.741, 2.717, 12.472], [1.483, 3.366, 7.934], [7.56, 9.821, 11.969], [8.328, 8.013, 14.072], [6.194, 5.399, 13.252], [7.993, 6.647, 16.558], [8.346, 4.826, 5.463], [9.931, 4.379, 17.778], [2.975, 5.132, 21.46], [9.974, -0.119, 21.457], [1.381, 3.611, 18.986], [6.474, 7.659, 21.27], [1.278, 6.407, 19.61], [2.617, 3.487, 15.6], [4.655, 10.209, 17.863], [4.856, 6.467, 19.564], [2.902, 0.898, 17.914], [4.672, 3.512, 18.709], [9.975, 3.658, 22.846], [1.41, 8.896, 19.659], [8.223, 2.364, 23.217], [8.229, 1.346, 19.647], [1.224, 0.995, 21.74], [7.759, 3.757, 18.679], [4.723, 7.617, 23.225], [2.975, 3.657, 22.843], [7.594, 2.241, 14.84], [4.726, 0.994, 21.74], [4.706, 8.986, 19.489], [-0.06, 6.841, 17.459], [5.499, 7.717, 14.613], [2.973, 2.406, 21.256], [9.957, 6.601, 15.371], [4.683, 1.148, 19.678], [1.228, 4.804, 23.277], [2.974, -0.121, 21.454], [8.224, 6.25, 21.757], [1.224, 2.364, 23.21], [5.998, 8.588, 17.374], [1.998, 8.915, 15.87], [8.225, 10.061, 23.274], [9.975, 5.134, 21.464], [6.422, 7.829, 19.207], [9.973, 8.914, 22.852], [2.964, 1.733, 14.648], [-0.122, 1.997, 14.806], [4.724, 2.363, 23.212], [9.967, 2.409, 21.259], [10.005, 0.202, 15.71], [4.725, 4.803, 23.275], [10.137, 8.06, 19.049], [9.965, 7.661, 21.271], [8.222, 7.618, 23.232], [0.306, 9.566, 17.495], [6.473, 2.407, 21.257], [1.067, 10.168, 12.592], [8.224, 0.997, 21.742], [6.305, 2.46, 19.133], [4.726, 6.246, 21.753], [6.476, 3.656, 22.845], [8.305, 9.808, 16.426], [6.381, 0.874, 17.798], [3.021, 8.564, 17.581], [7.177, 8.344, 15.709], [2.974, 8.912, 22.849], [6.476, 5.132, 21.462], [1.226, 10.059, 23.271], [9.887, 2.654, 18.982], [4.723, 10.059, 23.272], [1.222, 7.618, 23.224], [8.226, 4.805, 23.278], [3.099, 7.475, 19.2], [3.058, 2.523, 19.159], [6.474, 8.912, 22.851], [0.993, 1.279, 19.655], [1.224, 6.247, 21.754], [6.475, -0.121, 21.457], [2.972, 7.657, 21.268], [1.59, 0.317, 15.448], [2.27, 1.993, 10.989], [1.341, 5.917, 15.216], [2.033, 2.102, 12.943], [4.005, 5.61, 14.884], [3.664, 10.335, 13.169], [8.284, 9.052, 19.061], [4.724, 9.456, 14.344], [1.488, -0.108, 18.599], [2.704, 5.599, 17.315], [0.289, 1.258, 13.042], [8.372, 5.373, 17.957], [9.574, 1.395, 17.474], [8.142, 0.182, 18.1], [3.98, 10.108, 15.895], [0.122, 8.549, 15.227], [2.639, 8.368, 14.116], [1.047, 5.261, 18.114], [8.176, 6.508, 19.456], [9.316, -0.053, 13.734], [9.058, 3.203, 14.268]]}, "run_times": ["melt and quench of 2 cells with the learned potential PET-MAD, 64 runs (164 atoms): 2,658 to 6,344 s each on 4 vCPUs (AMD EPYC, Intel Xeon).", "r²SCAN relaxation, 128 runs (164 atoms): 89 to 1,094 s each on 16 vCPUs (AMD EPYC, Intel Xeon).", "HSE06 single point, 4 runs (164 atoms): 358 to 728 s each on 16 vCPUs (AMD EPYC, Intel Xeon)."]}